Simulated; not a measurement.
{"formula": "TiNb7", "space_group": "I4/mmm", "property": "Bader charges", "method": {"name": "r²SCAN, with Bader's analysis of the density", "program": "our DFT code", "known_error": "In our tests on over 100 crystals, our DFT code's and VASP's mean charges of an element differed by 0.01 e in the median, and by about 0.3 e at most, in perchlorates, where our DFT code's match a calculation with all the electrons."}, "notes": ["Sites are numbered by element in the order of the structure's list, and are given only where an element's atoms differ by 0.05 e or more.", "A Bader charge is not an oxidation state: in a salt it's usually smaller, and in an alloy it also counts how the atoms share the space.", "Our own script averages the atoms' charges, and gives any maximum of the density on a bond between two like atoms of a non-metal or metalloid to those atoms.", "Electrons between the atoms, as in an electride, count as an atom's unless the density has a maximum there."], "values": {"mean_charges_e": {"Ti": 0.92, "Nb": -0.13}, "charges_of_unlike_sites_e": {"Nb1": -0.22, "Nb2": -0.06, "Nb3": -0.15}, "mean_basin_volumes_Å3": {"Ti": 12.1, "Nb": 18.7}}, "structure": {"cell": {"a": 4.671, "c": 13.131}, "sites": [["Ti", "2a", 0, 0, 0], ["Nb", "2b", 0, 0, 0.5], ["Nb", "4e", 0, 0, 0.2472], ["Nb", "8g", 0, 0.5, 0.1259]], "relaxed_in": "r²SCAN", "starting_structure": "a calculated one from the Alexandria database"}, "ground_state": {"method": "r²SCAN", "program": "our DFT code", "energy_above_hull_meV_per_atom": 21, "magnetic_order": "none"}, "run_times": {"this_property": ["Our DFT code, r²SCAN single point with Bader charges (8 atoms, 800 k-points): 34 s on 4 vCPUs (AMD EPYC)."]}}